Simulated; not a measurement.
{"formula": "Ba2MnPoO6", "space_group": "Fm-3m", "property": "band gap", "method": {"name": "HSE06, without phonons or spin–orbit coupling", "program": "dft", "known_error": "In our tests on 44 magnetic insulators of 3d metals, HSE06 missed the measured gap, mostly an edge of absorption, by 0.7 eV on average, and was usually too wide."}, "notes": ["Whether the gap is direct is judged in the zone of the magnetic cell, which is twice as large as the crystal's primitive cell and folds its bands.", "Spin–orbit coupling, which is left out, may narrow or close this gap.", "In our tests on 27 insulators with polonium, it took 0.7 eV off the gap in the median, and up to 1.5.", "HSE06 with spin–orbit coupling isn't set up here for magnets.", "The remaining notes are on the crystal's structure and ground state.", "Nearly all the compounds of Po from which the hull is built are copies of like elements' compounds, so a missing competing phase is likelier than usual.", "A non-collinear magnetic order, of which none was calculated, may be lower.", "The ground state's two gaps alone don't show whether spin–orbit coupling has inverted the bands.", "r²SCAN+U can choose the wrong magnetic order, or give one to a crystal that really has none."], "caution": "The crystal's structure or ground state is in some doubt; see the notes after the results.", "values": {"band_gap_eV": 1.08, "gap_type": "direct", "least_direct_gap_eV": 1.08, "band_gap_with_spin_orbit_eV": null, "sizes_of_the_largest_moments_within_atomic_spheres_μB": {"Mn": 2.82}}, "structure": {"cell": {"a": 8.278}, "sites": [["Ba", "8c", 0.25, 0.25, 0.25], ["Mn", "4a", 0, 0, 0], ["Po", "4b", 0.5, 0.5, 0.5], ["O", "24e", 0.2351, 0, 0]], "relaxed_in": "r²SCAN+U (U = 1.7 eV on Mn)", "starting_structure": "a guess, made by putting other elements into another crystal's structure, with its cell estimated from like compounds, by learned potentials and a fit to DFT's volumes"}, "ground_state": {"method": "r²SCAN+U", "program": "dft", "energy_above_hull_meV_per_atom": 26, "band_gap_eV": 0.62, "band_gap_with_spin_orbit_eV": 0.24, "magnetic_order": "antiferromagnetic"}, "notes_on_the_results": {"notes": ["The remaining notes are on the crystal's structure and ground state.", "In rougher runs, whose k-points may differ, another magnetic order lies only 0.6 meV per Mn below the one that is given, and has a gap in r²SCAN+U that is about 0.5 eV wider."]}, "run_times": {"this_property": ["HSE06 single point with band energies (20 atoms, 32 k-points, bands at 1 k-point, spin-polarised): 40 s on 16 vCPUs (AMD EPYC).", "PBEsol+U single point (20 atoms, 8 k-points, spin-polarised): 18 s on 4 vCPUs (Intel Xeon).", "HSE06 single point (20 atoms, 32 k-points, spin-polarised): 29 s on 16 vCPUs (AMD EPYC).", "Together these used 20 vCPU-minutes."]}}